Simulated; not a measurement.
{"formula": "Si", "crystal": "Si", "space_group": "Fd-3m", "property": "how much a point defect lowers the lattice thermal conductivity", "of": {"defect": "Ta on Si's site", "site": "8a (0.125, 0.125, 0.125)", "charge": 1, "unpaired_electrons": 0, "guest's_distance_from_that_site_in_r²SCAN_Å": 0.81, "masses_amu": {"Ta": 180.9, "Si": 28.1}, "1e20_per_cm3_as_percent_of_the_atoms": 0.2}, "series": ["Defects on Si's site in Si, at a charge of +1, as scatterers of heat", "Ta on Si's site in Si, at each charge, as a scatterer of heat", "Ta on Si's site in different crystals, at a charge of +1, as a scatterer of heat"], "method": {"programs": "VASP 6.6.1 for the forces, phono3py 4.13 for three-phonon scattering and the Boltzmann equation, FourPhonon 1.3 for four-phonon scattering, and our own scripts for the sum over the three lowest branches, isotope scattering (by Tamura's formula), relaxations, force constants and T-matrix", "steps": ["The defect's spin and starting structure were taken from a separate search of ours in VASP, among several structures. By that search's energies in r²SCAN, set against HSE06's band edges, this is its stable charge for Fermi levels from 0 to 0.36 eV above the valence-band top, in a gap of 1.14 eV.", "It was relaxed in r²SCAN in supercells of 64 and 216 sites, and from r²SCAN's structure in HSE06 and in PBEsol in 64, each at that method's own lattice constants, in a uniform background charge. Since one k-point can distort a defect in the small supercell, r²SCAN relaxed it there with 4 symmetric ones, and the force that one alone then leaves was taken out of the other two methods' relaxations. Its distances and stretching constants are given for the large supercell in r²SCAN, and for the small one in the other two.", "In each of those, force constants were calculated for the guest and its first neighbours, and for any far-moved or spin-bearing atoms and their neighbours, by moves of ±0.02 Å, with symmetry used for equivalent atoms. In r²SCAN's small supercell that was done for the nearest 20 atoms, out to about the second neighbours, and every method takes the outer ones' part from there. HSE06 and PBEsol take the change from the small supercell to the large one from r²SCAN. Further out, to about 11 Å, the change in the force constants comes from the defect's strain and the pure crystal's third-order constants.", "Each phonon's rate of scattering is the T-matrix's, which holds to all orders for one defect in an endless crystal (after Mingo and others, 2010). It's averaged over the defect's orientations, multiplied by the concentration, and added to the phonon's other rates. A rate that is given for a frequency is a weighted mean over the phonons within about 12% of it, each scaled to it as the fourth power (or within about 20% and as the square, for the pure crystal's). So near a sharp resonance it can be far from the rate at that very frequency. Mass and bonds interfere, so their separate parts don't add up to the whole. A resonance here is a frequency at which one scattering channel's phase shift rises through an odd multiple of π/2, where that channel scatters as strongly as it can. It may be sharp or very broad, and is counted only if the shift goes on by at least 0.1π before it falls back. The shifts are found with the crystal's spectrum smoothed over about 0.2% of its highest frequency, so a resonance that needs a sharper feature of that spectrum, such as a flat band's edge, isn't counted. In 200 tests on coarser grids of frequencies and wavevectors, 96% gave the same result within 3%. In the others the lowest resonance moved by up to 60%, or was found on only one grid.", "The pure crystal was relaxed in each method, at 0 K and with no thermal expansion. HSE06's was relaxed in r²SCAN with the hybrid's change in the forces and stress added, as found in a supercell of 64 atoms.", "Its harmonic force constants come from moving each atom by ±0.02 Å, in r²SCAN in a supercell of 216 atoms. HSE06's and PBEsol's are those, plus the method's own difference from r²SCAN in 64 atoms. Each supercell has one k-point, away from Γ, and a cutoff of 420 eV.", "Its third- and fourth-order constants were fitted to the forces in small, randomly shaken supercells, in r²SCAN and in PBEsol. HSE06 has no fit of its own. It takes r²SCAN's, with the third order multiplied by 1.02, the ratio of the two methods' cubic forces in one shaken supercell.", "The conductivity is the lattice's alone, with three-phonon, four-phonon and natural isotope scattering, and is a mean over directions unless one is named. Relaxation times were summed over a mesh of 29,791 wavevectors, except in the three lowest branches, which our own script summed over 6,000 distinct ones that crowd towards Γ. There the three- and four-phonon rates are interpolated, with the three-phonon ones near Γ calculated on meshes two and four times as fine. For longer waves than were calculated, both are taken to fall as the square of the frequency. What the full solution of the Boltzmann equation adds to the relaxation times' result was taken from a mesh of 9,261 wavevectors, and the tunnelling between branches was added."], "known_error": "This method missed our pass mark against measurements at 300 K. For 11 impurities that give few free carriers, r²SCAN's added thermal resistivity is typically off by a factor of 1.6, either way, where the mark was 1.5. The worst three are off by 2.5 to 3, and the conductivity itself typically by 22%. Of 21 pairs of their samples that differ clearly, 15 are in the right order. A twelfth impurity gave no result. It's much worse for dopants that give free carriers. For five in Si, 3C-SiC and GaN, the measured added resistivity is typically four times r²SCAN's, and can be far more, probably because the carriers' own scattering is left out. So these values aren't those of a crystal with that many free carriers. The change in the force constants is cut off beyond the nearest atoms, in every method alike. Against r²SCAN's own forces for a frozen sound wave, on ten dopants, that put the bonds' part of the scattering off by about 10% in the middle of the acoustic band, and by a typical factor of 1.5 (2.7 at worst) at the lowest frequencies tested, either way. Against published calculations of 12 defects, r²SCAN's added resistivity is within 40% for nine. For three shallow dopants it's about two to four times smaller than theirs, which we haven't explained."}, "results": {"r²SCAN": {"mean_conductivity_at_300_K_without_free_carriers_W_per_m_K": {"pure": 159, "1e17 per cm³": 157, "1e18 per cm³": 144, "1e19 per cm³": 104, "1e20 per cm³": 42.6, "1e21 per cm³": 11.4}, "defects_per_cm3_that_lower_it_by": {"a tenth": 1.1e+18, "half": 2.5e+19}, "with_1e20_defects_per_cm3": {"fall_at_300_K_percent": 73, "added_thermal_resistivity_at_300_K_m_K_per_kW": 17, "conductivity_at_300_K_with_part_of_the_scattering_W_per_m_K": {"the change of mass alone": 57.3, "the change of the bonds alone": 72.8}, "other_conductivities_W_per_m_K": {"at 200 K": {"pure": 285, "with_defects": 55.0}, "at 400 K": {"pure": 110, "with_defects": 36.1}, "at 600 K": {"pure": 67.1, "with_defects": 28.0}, "with boundaries that limit free paths to 20 nm, at 300 K": {"pure": 17.9, "with_defects": 11.3}, "with boundaries that limit free paths to 100 nm, at 300 K": {"pure": 46.2, "with_defects": 18.5}, "with boundaries that limit free paths to 1000 nm, at 300 K": {"pure": 95.0, "with_defects": 24.7}}, "below_which_half_of_the_heat_is_carried_by_relaxation_times_at_300_K": {"frequency_THz": {"pure": 3.1}, "free_path_nm": {"pure": 370}}, "mean_scattering_rates_of_phonons_at_300_K_per_ns": {"1 THz": {"by_the_defects": 1.4, "by_their_mass_alone": 1.0, "by_their_bonds_alone": 0.25, "in_the_pure_crystal": 0.95}, "1.5 THz": {"by_the_defects": 15, "by_their_mass_alone": 9.0, "by_their_bonds_alone": 1.4, "in_the_pure_crystal": 2.5}, "2 THz": {"by_the_defects": 340, "by_their_mass_alone": 88, "by_their_bonds_alone": 5.8, "in_the_pure_crystal": 5.5}, "3 THz": {"by_the_defects": 170, "by_their_mass_alone": 190, "by_their_bonds_alone": 92, "in_the_pure_crystal": 14}, "4 THz": {"by_the_defects": 170, "by_their_mass_alone": 78, "by_their_bonds_alone": 140, "in_the_pure_crystal": 41}, "6 THz": {"by_the_defects": 150, "by_their_mass_alone": 72, "by_their_bonds_alone": 100, "in_the_pure_crystal": 53}}}, "lowest_resonance": {"frequency_THz": 2.0}, "the_guest's_neighbours": [{"to": "3 Si", "distance_Å": 2.46, "stretching_constant_eV_per_Å2": 11.0}, {"to": "1 Si", "distance_Å": 2.74, "stretching_constant_eV_per_Å2": 3.5}], "Si's_neighbours_in_the_pure_crystal": [{"to": "4 Si", "distance_Å": 2.36, "stretching_constant_eV_per_Å2": 7.8}], "principal_stiffnesses_against_moving_that_atom_alone_eV_per_Å2": {"Ta": [6.1, 19.6, 19.6], "Si in the pure crystal": [13.8, 13.8, 13.8]}}, "HSE06": {"mean_conductivity_at_300_K_without_free_carriers_W_per_m_K": {"pure": 167, "1e17 per cm³": 165, "1e18 per cm³": 152, "1e19 per cm³": 108, "1e20 per cm³": 44.2, "1e21 per cm³": 11.8}, "defects_per_cm3_that_lower_it_by": {"a tenth": 1.1e+18, "half": 2.4e+19}, "with_1e20_defects_per_cm3": {"fall_at_300_K_percent": 74, "added_thermal_resistivity_at_300_K_m_K_per_kW": 17, "conductivity_at_300_K_with_part_of_the_scattering_W_per_m_K": {"the change of mass alone": 59.3, "the change of the bonds alone": 77.1}, "other_conductivities_W_per_m_K": {"at 200 K": {"pure": 302, "with_defects": 57.3}, "at 400 K": {"pure": 116, "with_defects": 37.4}, "at 600 K": {"pure": 70.9, "with_defects": 29.1}, "with boundaries that limit free paths to 20 nm, at 300 K": {"pure": 18.1, "with_defects": 11.3}, "with boundaries that limit free paths to 100 nm, at 300 K": {"pure": 46.6, "with_defects": 18.5}, "with boundaries that limit free paths to 1000 nm, at 300 K": {"pure": 97.0, "with_defects": 24.8}}, "below_which_half_of_the_heat_is_carried_by_relaxation_times_at_300_K": {"frequency_THz": {"pure": 3.0}, "free_path_nm": {"pure": 440}}, "mean_scattering_rates_of_phonons_at_300_K_per_ns": {"1 THz": {"by_the_defects": 1.4, "by_their_mass_alone": 1.0, "by_their_bonds_alone": 0.23, "in_the_pure_crystal": 0.88}, "1.5 THz": {"by_the_defects": 13, "by_their_mass_alone": 8.8, "by_their_bonds_alone": 1.3, "in_the_pure_crystal": 2.3}, "2 THz": {"by_the_defects": 240, "by_their_mass_alone": 86, "by_their_bonds_alone": 5.4, "in_the_pure_crystal": 5.0}, "3 THz": {"by_the_defects": 170, "by_their_mass_alone": 180, "by_their_bonds_alone": 84, "in_the_pure_crystal": 13}, "4 THz": {"by_the_defects": 180, "by_their_mass_alone": 78, "by_their_bonds_alone": 140, "in_the_pure_crystal": 39}, "6 THz": {"by_the_defects": 150, "by_their_mass_alone": 72, "by_their_bonds_alone": 100, "in_the_pure_crystal": 56}}}, "lowest_resonance": {"frequency_THz": 2.1}, "the_guest's_neighbours": [{"to": "3 Si", "distance_Å": 2.45, "stretching_constant_eV_per_Å2": 11.4}, {"to": "1 Si", "distance_Å": 2.76, "stretching_constant_eV_per_Å2": 3.5}], "Si's_neighbours_in_the_pure_crystal": [{"to": "4 Si", "distance_Å": 2.35, "stretching_constant_eV_per_Å2": 8.1}], "principal_stiffnesses_against_moving_that_atom_alone_eV_per_Å2": {"Ta": [6.8, 19.8, 19.8], "Si in the pure crystal": [14.3, 14.3, 14.3]}}, "PBEsol": {"mean_conductivity_at_300_K_without_free_carriers_W_per_m_K": {"pure": 127, "1e17 per cm³": 126, "1e18 per cm³": 116, "1e19 per cm³": 84.5, "1e20 per cm³": 36.9, "1e21 per cm³": 10.3}, "defects_per_cm3_that_lower_it_by": {"a tenth": 1.2e+18, "half": 2.7e+19}, "with_1e20_defects_per_cm3": {"fall_at_300_K_percent": 71, "added_thermal_resistivity_at_300_K_m_K_per_kW": 19, "conductivity_at_300_K_with_part_of_the_scattering_W_per_m_K": {"the change of mass alone": 49.3, "the change of the bonds alone": 65.1}, "other_conductivities_W_per_m_K": {"at 200 K": {"pure": 231, "with_defects": 48.6}, "at 400 K": {"pure": 87.3, "with_defects": 30.6}, "at 600 K": {"pure": 52.9, "with_defects": 23.2}, "with boundaries that limit free paths to 20 nm, at 300 K": {"pure": 15.3, "with_defects": 9.69}, "with boundaries that limit free paths to 100 nm, at 300 K": {"pure": 36.2, "with_defects": 15.2}, "with boundaries that limit free paths to 1000 nm, at 300 K": {"pure": 73.1, "with_defects": 20.5}}, "below_which_half_of_the_heat_is_carried_by_relaxation_times_at_300_K": {"frequency_THz": {"pure": 2.6}, "free_path_nm": {"pure": 540}}, "mean_scattering_rates_of_phonons_at_300_K_per_ns": {"1 THz": {"by_the_defects": 1.7, "by_their_mass_alone": 1.4, "by_their_bonds_alone": 0.28, "in_the_pure_crystal": 1.1}, "1.5 THz": {"by_the_defects": 18, "by_their_mass_alone": 14, "by_their_bonds_alone": 1.6, "in_the_pure_crystal": 2.8}, "2 THz": {"by_the_defects": 320, "by_their_mass_alone": 220, "by_their_bonds_alone": 6.3, "in_the_pure_crystal": 6.3}, "3 THz": {"by_the_defects": 180, "by_their_mass_alone": 82, "by_their_bonds_alone": 130, "in_the_pure_crystal": 21}, "4 THz": {"by_the_defects": 150, "by_their_mass_alone": 50, "by_their_bonds_alone": 120, "in_the_pure_crystal": 66}, "6 THz": {"by_the_defects": 150, "by_their_mass_alone": 58, "by_their_bonds_alone": 110, "in_the_pure_crystal": 84}}}, "lowest_resonance": {"frequency_THz": 2.2}, "the_guest's_neighbours": [{"to": "3 Si", "distance_Å": 2.45, "stretching_constant_eV_per_Å2": 10.8}, {"to": "1 Si", "distance_Å": 2.74, "stretching_constant_eV_per_Å2": 3.1}, {"to": "3 Si", "distance_Å": 3.08, "stretching_constant_eV_per_Å2": 0.7}], "Si's_neighbours_in_the_pure_crystal": [{"to": "4 Si", "distance_Å": 2.35, "stretching_constant_eV_per_Å2": 7.7}], "principal_stiffnesses_against_moving_that_atom_alone_eV_per_Å2": {"Ta": [7.2, 18.3, 18.3], "Si in the pure crystal": [13.1, 13.1, 13.1]}}}, "agreement": "At 300 K, 1e20 of these defects per cm³ lower the mean conductivity by 73% in r²SCAN, 74% in HSE06 and 71% in PBEsol. So the methods agree closely on the added resistivity, whose largest value is 1.16 times the smallest. Beside that of the Si that it replaces, the guest's mean stiffness is 10% higher in r²SCAN, 9% higher in HSE06 and 11% higher in PBEsol. In every method the change of mass alone scatters more than that of the bonds. The lowest resonance is at 2.0 THz in r²SCAN, 2.1 THz in HSE06 and 2.2 THz in PBEsol.", "structure": {"host": {"cell_in_Å": {"r²SCAN": {"a": 5.44}, "HSE06": {"a": 5.432}, "PBEsol": {"a": 5.436}}, "sites_in_r²SCAN": [["Si", "8a", 0.125, 0.125, 0.125]], "origin_choice": 2, "starting_structure": "a measured one from the Crystallography Open Database"}, "the_guest's_place_in_r²SCAN_as_fractions_of_the_cell": [0.039, 0.039, 0.211], "nearby_atoms_in_r²SCAN_in_Å_from_the_guest_with_x_along_a_and_y_in_the_plane_of_a_and_b": [["Ta", 0.0, 0.0, 0.0], ["Si", 2.08, -0.92, 0.92], ["Si", -0.92, 2.08, 0.92], ["Si", -0.92, -0.92, -2.08], ["Si", 1.58, 1.58, -1.58], ["Si", -2.21, -2.21, -0.49], ["Si", -2.21, 0.49, 2.21], ["Si", 0.49, -2.21, 2.21], ["Si", -0.87, -0.87, 3.6], ["Si", -0.87, -3.6, 0.87], ["Si", -3.6, -0.87, 0.87], ["Si", 0.5, 3.27, 2.33], ["Si", 0.5, -2.33, -3.27], ["Si", -2.33, 0.5, -3.27], ["Si", -2.33, 3.27, -0.5], ["Si", 3.27, -2.33, -0.5], ["Si", 3.27, 0.5, 2.33]]}, "notes": {"on all the methods": ["These values are for this defect alone, spread at random, with no clusters or precipitates. The higher concentrations may be far more than the crystal can dissolve.", "A charged defect comes with free carriers or with other defects that balance its charge, and their own scattering is left out, as is any heat that carriers conduct. For a shallow dopant, the free carriers can scatter more than the dopant does.", "In r²SCAN the guest has moved 0.8 Å off the site of the Si that it replaces, so it isn't a plain substitution.", "Spin–orbit coupling is left out.", "In r²SCAN, the added resistivity at 1e20 per cm³ changes by 2.9% without the finest mesh of wavevectors, by relaxation times, and by 2.6% if the second neighbours' own force constants come from the strain alone.", "In the small supercell, one k-point leaves a force of up to 0.19 eV/Å in r²SCAN on the structure that was relaxed with several. So the defect feels its periodic images strongly there, and the other methods' differences from r²SCAN are less sure.", "The pure crystal's own force constants and scattering rates were calculated once beforehand, in 83 core-hours, which the runs below leave out.", "VASP prints its BRMIX warning once in a charged cell's first, rough run, since that starts from neutral atoms' density. That one is harmless."], "on r²SCAN": ["Left free, it lost some of the symmetry of r²SCAN's structure in the small supercell, but gained only 1 meV by that. The single k-point lacks that symmetry too and is the likely cause, so it was relaxed again with the symmetry held, and that is the structure used."], "on PBEsol": ["Left free, it lost some of the symmetry of r²SCAN's structure in the small supercell, but gained only 2 meV by that. The single k-point lacks that symmetry too and is the likely cause, so it was relaxed again with the symmetry held, and that is the structure used."]}, "run_times": ["r²SCAN relaxation in VASP, 3 runs (64 to 216 atoms): 480 to 635 s each on 32 vCPUs (AMD EPYC).", "r²SCAN relaxation in VASP (64 atoms): 38 s on 16 vCPUs (Intel Xeon).", "r²SCAN force constants in VASP (64 atoms): 1,092 s on 16 vCPUs (AMD EPYC).", "the change in the force constants, and the supercell's stability, 4 runs: 1 to 3 s each on 4 vCPUs (AMD EPYC, Intel Xeon).", "r²SCAN force constants in VASP, 4 runs (216 atoms): 1,133 to 1,567 s each on 32 vCPUs (AMD EPYC).", "the change in the force constants, matched between the supercells, 3 runs: 1 to 2 s each on 4 vCPUs (Intel Xeon).", "the T-matrix, and the Boltzmann equation in phono3py, 3 runs: 286 to 322 s each on 16 vCPUs (Intel Xeon).", "the scattering's phase shifts, for any resonances, 3 runs: 81 to 88 s each on 16 vCPUs (Intel Xeon).", "HSE06 relaxation in VASP (64 atoms): 308 s on 16 vCPUs (AMD EPYC).", "HSE06 force constants in VASP (64 atoms): 1,501 s on 16 vCPUs (Intel Xeon).", "PBEsol relaxation in VASP, 2 runs (64 atoms): 66 to 83 s each on 16 vCPUs (AMD EPYC).", "PBEsol force constants in VASP (64 atoms): 310 s on 16 vCPUs (Intel Xeon)."]}